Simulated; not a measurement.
{"step": "SiO* → O* + Si*", "face": "CoSi₂(111)", "about": "Part of a survey of atoms and small clusters of C, B, Si and P, some with N or O, which a precursor or co-reactant might leave in the thermal atomic layer deposition of CoSi2 on itself. The slab was cut from the crystal at rev-vdW-DF2's lattice (a = 5.349 Å), and is 10.7 Å thick, with its lowest 50% of atoms held and Si outermost. In rev-vdW-DF2 it had the lowest surface energy of 18 endings of 9 low-index faces that aren't polar, each in its smallest cell, at chemical potentials midway between those of the film's equilibria with its two neighbouring solids. In rev-vdW-DF2's tests of this slab with Cl, CO and an adatom, a finer k-mesh than the energies' moved an energy of adsorption by up to 0.02 eV (1.6%), a wider cell (where the site was the same) by 0.01 eV (1.2%), and more held layers by 0.09 eV (7.5%), where the percentages are of those energies' mean size.", "method": "Plane-wave PAW DFT in our DFT code. rev-vdW-DF2 made the structures and vibrations, from starts that learned potentials proposed, and r²SCAN+rVV10, optB88-vdW and RPBE are single points on those structures. optB88-vdW is close kin to rev-vdW-DF2, so their agreement shows little, and RPBE has no dispersion, so it binds large fragments too weakly. A star marks what is adsorbed. Each fragment is alone in its cell on a clean face, where a film that grows is crowded and rough. Energies are electronic, with no zero-point energy unless they say so. The slab is Co36Si72, with its lowest 54 atoms held, in a cell of 1.12 nm² by 25 Å, with a dipole correction. Its k-mesh is 2×2 shifted for structures and 3×3 shifted for energies, which are extrapolated from a Gaussian smearing of 0.2 eV. Each energy had a search for lower electronic states. rev-vdW-DF2's also tested for a magnet, and the other methods have spin only where it found one. Wavenumbers are with the slab held still, so by the reduced mass the stretch of a bond to one of its atoms is too low, by up to about half where that atom is much the lighter. Reactants and products are each at their lowest found, and apart, from runs that aren't among those timed here. Free molecules and solids were relaxed in rev-vdW-DF2 too, in cells and meshes of their own, and each method has one cutoff for them and the slab. Atoms count as bonded within 1.22 times the sum of their covalent radii plus 0.1 Å, and hollows of different stacking aren't told apart.", "search": "The learned potential PET-MAD began 18 scans and 40 guesses with the bonds half made, and refined the lowest, which it also tried at 24 other places. Another learned potential climbed from 32 copies of the lowest tops. DFT tried 2 of the lowest paths, and a lower one may exist. Moves between sites and conformers are taken to be faster than the step. One calculator jumped between all these structures, which is the likely cause of any warning on its trajectory's energy.", "known_errors": ["Against 15 barriers of small molecules on Ru, Rh, Ir and NiAl, derived from measurements (three are those of functionals that match molecular beams, one of them RPBE), the mean absolute error was 0.41 eV (46% of the mean size) in rev-vdW-DF2, 0.50 (55%) in r²SCAN+rVV10, 0.35 (39%) in optB88-vdW and 0.16 (18%) in RPBE. On average rev-vdW-DF2 put the 7 from the gas 0.56 eV (77%) too low, the 5 splittings on the surface 0.29 eV (31%) too low and the 3 recombinations 0.28 eV (22%) too high. In rev-vdW-DF2, 29 differences between them of over 0.2 eV (0.87 on average) were 58% off, and 86% had the right sign. So rev-vdW-DF2 missed our pass mark (0.2 eV and 25%, with differences under 50% off and 85% right in sign). RPBE met it. Trends between faces are barely tested. No measured case had a halogen, a precursor or a large ligand, or was on Mo or a silicide.", "No measured case had B, Si, P, a bare cluster or a C–C scission, and the error in an energy of formation grows with each atom.", "A random 162 steps were searched again on PET-MAD alone, about three times as hard and from another seed. In rev-vdW-DF2 its top was over 0.1 eV lower (about 14% of a typical barrier) in 24, and that much higher in 11. Only 10 of the lower ones were converged saddles that lead to the products, and those were at most 0.5 eV lower.", "As a test of the program alone, VASP made r²SCAN+rVV10 single points on the same structures for 1099 steps of smaller fragments without spin. Its barriers differed from our DFT code's by a mean 0.004 eV (0.6% of their mean size), and by at most 0.03."], "outcome": "The top is a saddle that was converged on DFT's forces, with a negative curvature along its mode. DFT relaxations from its two sides gave the structures before and after it. Those could stop at 0.05 eV/Å, so either may be a shelf and no true minimum.", "top_above_the_reactants_eV": {"rev-vdW-DF2": 1.05, "r²SCAN+rVV10": 1.09, "optB88-vdW": 1.09, "RPBE": 1.04, "range": "0.05 eV, 5% of their mean size (0.04 eV without RPBE)"}, "top_above_the_free_molecule_eV": {"rev-vdW-DF2": -1.38, "r²SCAN+rVV10": -1.75, "optB88-vdW": -1.27, "RPBE": -0.88, "range": "0.87 eV, 66% of their mean size (0.48 eV without RPBE)", "signs": "agree"}, "reaction_energy_eV": {"rev-vdW-DF2": 0.73, "r²SCAN+rVV10": 0.66, "optB88-vdW": 0.82, "RPBE": 0.6, "range": "0.22 eV, 31% of their mean size (0.16 eV without RPBE)", "signs": "agree"}, "rates": {"about": "By transition-state theory, at kT/h over the highest in free energy of the top and the two sides, with no tunnelling, diffusion or count of equivalent paths. Where two fragments meet, a constant is per site, and is to be multiplied by both coverages. The adsorbate's atoms vibrate harmonically on a rigid slab, with imaginary modes and those under 50 cm⁻¹ raised to that, which understates the entropy of what is loosely bound.", "°C": [200, 300, 400], "forward": {"rev-vdW-DF2_zero_point_change_to_the_top_eV": -0.03, "rev-vdW-DF2_prefactor_over_the_top_at_300_°C_per_s": "5.4e+12", "log10_rate_constant_per_s": {"rev-vdW-DF2": [1.8, 3.7, 5.1], "r²SCAN+rVV10": [1.3, 3.3, 4.8], "optB88-vdW": [1.4, 3.4, 4.8], "RPBE": [1.9, 3.8, 5.2], "range": [0.6, 0.5, 0.4], "range_without_RPBE": [0.5, 0.4, 0.3]}}, "backward": {"rev-vdW-DF2_zero_point_change_to_the_top_eV": -0.01, "rev-vdW-DF2_prefactor_over_the_top_at_300_°C_per_s": "2.8e+12", "log10_rate_constant_per_s": {"rev-vdW-DF2": [9.1, 9.7, 10.1], "r²SCAN+rVV10": [7.9, 8.7, 9.2], "optB88-vdW": [9.6, 10.1, 10.5], "RPBE": [7.8, 8.6, 9.2], "range": [1.8, 1.5, 1.3], "range_without_RPBE": [1.7, 1.4, 1.3]}}, "from_the_gas": {"about": "Of an ideal gas that is trapped at every collision, and then either leaves or takes this step, on 15 sites a nm².", "collisions_per_site_and_s_at_10_Pa": [12000.0, 11000.0, 10000.0], "log10_chance_per_collision": {"rev-vdW-DF2": [0.0, 0.0, 0.0], "r²SCAN+rVV10": [0.0, 0.0, 0.0], "optB88-vdW": [0.0, 0.0, 0.0], "RPBE": [0.0, 0.0, 0.0], "range": [0.0, 0.0, 0.0], "range_without_RPBE": [0.0, 0.0, 0.0]}}}, "in_rev-vdW-DF2": {"apart": {"SiO*": "O to 1 Si; Si to 1 Co and 3 Si", "O*": "O to 1 Co and 1 Si", "Si*": "Si to 3 Co and 4 Si"}, "along_the_path": {"before": {"eV_against_the_top_on_the_structures_mesh": -0.9, "parting_O1–Si2_Å": 1.7, "bonded": "O to 1 Co and 1 Si; Si to 1 Co and 2 Si"}, "top": {"eV_against_the_top_on_the_structures_mesh": 0.0, "parting_O1–Si2_Å": 2.51, "bonded": "O to 1 Co and 1 Si; Si to 1 Co and 3 Si"}, "after": {"eV_against_the_top_on_the_structures_mesh": -0.25, "parting_O1–Si2_Å": 3.27, "bonded": "O to 1 Co and 1 Si; Si to 3 Co and 4 Si"}}, "at_the_top": {"bonds_to_the_slab_Å": {"O1–Si(s)": [1.64], "O1–Co(s)": [2.03], "Si2–Co(s)": [2.44], "Si2–Si(s)": [2.46, 2.46, 2.93]}, "bader_charge_e": -0.95, "bader_charges_e": {"O1": -1.35, "Si2": 0.4}, "work_function_eV": {"clean": 5.15, "with_it": 5.15}, "d_band_centre_of_the_bonded_atoms_when_clean_eV": -1.26, "largest_move_of_a_slab_atom_Å": 0.2, "wavenumbers_cm-1": "152i 184 191 257 334 653", "structure_Å": "O1 0.00 0.00 1.18; Si2 -2.17 1.25 1.36; Co(s) -0.88 0.51 -0.58; Si(s) 1.13 -0.65 0.19; Si(s) -2.71 1.56 -1.51; Si(s) -0.78 2.77 0.00; Si(s) -2.79 -0.71 0.00"}}, "notes": ["No barrier was sought between the gas and its adsorbed state."], "run_times": ["a search for a fragment's poses with the learned potential PET-MAD (110 atoms): 365 s on 16 vCPUs (Intel Xeon).", "a search for a step's saddles with the learned potential PET-MAD (110 atoms): 1,095 s on 16 vCPUs (Intel Xeon).", "rev-vdW-DF2 search for a saddle and its ends in our DFT code, with the learned potential PET-MAD choosing the steps (110 atoms): 1,470 s on 16 vCPUs (AMD EPYC).", "rev-vdW-DF2 relaxation of a slab in our DFT code (108 atoms): 32 s on 16 vCPUs (AMD EPYC).", "rev-vdW-DF2 single point on a slab in our DFT code, with a search for lower electronic states, 3 runs (108 to 110 atoms): 21 to 758 s each on 16 vCPUs (AMD EPYC, Intel Xeon).", "r²SCAN+rVV10 single point on a slab in our DFT code, with a search for lower electronic states, 2 runs (108 to 110 atoms): 135 to 211 s each on 16 vCPUs (AMD EPYC).", "optB88-vdW single point on a slab in our DFT code, with a search for lower electronic states, 2 runs (108 to 110 atoms): 38 to 98 s each on 16 vCPUs (AMD EPYC, Intel Xeon).", "RPBE single point on a slab in our DFT code, with a search for lower electronic states, 2 runs (108 to 110 atoms): 31 to 98 s each on 16 vCPUs (AMD EPYC, Intel Xeon).", "searches for saddles and their ends with a learned potential, and not DFT (110 atoms): 15 s on one shared H100.", "rev-vdW-DF2 force constants of an adsorbate by finite differences in our DFT code (110 atoms): 140 s on 16 vCPUs (AMD EPYC)."]}